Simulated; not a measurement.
{"formula": "CsBr", "space_group": "Pm-3m", "property": "an insulator's quasiparticle gap, as photoemission measures it", "method": {"name": "G₀W₀, starting from the crystal as relaxed in r²SCAN+rVV10", "program": "dft", "settings": {"start": "r²SCAN"}, "as_run": ["G₀W₀ from r²SCAN, by the DFT code, on the structure that r²SCAN+rVV10 relaxed in the DFT code, with the screening's full dependence on frequency and without spin–orbit coupling or phonons."], "by_quantity": ["band gap, least direct gap: G₀W₀ from r²SCAN"], "in_general": "One step of many-body perturbation theory corrects a starting functional's band edges for screened exchange and correlation. Excitons, phonons and spin–orbit coupling, which usually lower absorption edges, are left out. Started from r²SCAN it averaged 0.1 eV above 24 simple solids' measured gaps, and started from HSE06 0.3, scattering by 0.2. From r²SCAN, shallow filled d levels left gaps too narrow, by 1.4 eV in CuCl and 0.5 in ZnO, probably partly because our basis is incomplete. The DFT code calculates the quasiparticle levels. Our own scripts extrapolate them in plane waves and k-points, interpolate the corrections onto the crystal's denser bands, and for heavy atoms may estimate spin–orbit coupling from its effect in r²SCAN."}, "notes": ["G₀W₀ from r²SCAN, by the DFT code, on the structure that r²SCAN+rVV10 relaxed in the DFT code, with the screening's full dependence on frequency and without spin–orbit coupling or phonons."], "structure": {"cell": {"a": 4.261}, "sites": [["Cs", "1a", 0, 0, 0], ["Br", "1b", 0.5, 0.5, 0.5]], "relaxed_in": "r²SCAN+rVV10", "starting_structure": "a measured one from the Crystallography Open Database"}, "values": {"band_gap_by_G₀W₀_from_r²SCAN_in_eV": 7.39, "least_direct_gap_by_G₀W₀_from_r²SCAN_in_eV": 7.39, "excess_of_the_least_direct_gap_over_the_band_gap_by_G₀W₀_from_r²SCAN_in_eV": 0}, "notes_on_the_results": {"notes": ["Band gap by G₀W₀: 7.39 eV, direct, at Γ. Other k-points, in another valley or along a flat band, lie so near an edge in energy that whether the gap is direct is too close to tell. Taken at face value, the valence band is 0.02 eV lower at M than at Γ.", "In r²SCAN without rVV10, G₀W₀'s two edge states lie 5.38 eV apart. With bare exact exchange in place of r²SCAN's exchange and correlation they would lie 12.4 eV apart, so screening takes back 5.0 eV. The quasiparticles' weights Z are 0.81 at the top and 0.86 at the bottom.", "Convergence: 128 k-points, with the screening and the empty bands cut off at 100 eV, give an unconverged 7.08 eV. Extrapolating the mesh, from 32 and 128 points, changes that by 0.00 eV. Extrapolating the basis, by runs with harder PAW files and cutoffs of up to 400 eV on a coarser mesh, and by a remainder that is fitted to higher cutoffs in small cells, changes it by +0.31 eV. The numerical error is about ±0.06 eV, mostly from the basis.", "Spin–orbit coupling narrows r²SCAN's gap by 0.18 eV, and with its effect on each edge G₀W₀ would give about 7.21 eV."], "on_the_method": {"caveats": ["The numerical error is about ±0.06 eV, mostly from the basis."], "uncertainty_of_the_calculation": {"band gap": "0.06 eV"}}}, "run_times": {"this_calculation": ["G₀W₀@r²SCAN quasiparticle energies with their ground state, 6 runs (2 atoms): from 4 s (2×2×2 k-mesh, 184 bands, 100 eV screening cutoff) to 4.1 min (2×2×2 k-mesh, 1,418 bands, 400 eV screening cutoff) on 4 vCPUs (AMD EPYC), summing to 5.8 min.", "r²SCAN+rVV10 single point with band energies (2 atoms, 108 k-points, bands at 10 k-points): 1 s on 4 vCPUs (AMD EPYC).", "r²SCAN single point, 2 runs (2 atoms): 1 s (108 k-points) and 1 s (500 k-points) on 4 vCPUs.", "r²SCAN single point with band energies, 2 runs (2 atoms, 108 k-points): 1 s (bands at 2 k-points) and 3 s (bands at 48 k-points) on 4 vCPUs.", "r²SCAN+SOC single point with band energies (2 atoms, 108 k-points, with a search for the band edges over many further k-points): 8 s on 4 vCPUs (Intel Xeon).", "Together these used 24 vCPU-minutes."]}}